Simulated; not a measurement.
{"formula": "Cs2PbGeCl6", "space_group": "Fm-3m", "property": "refractive index and optical absorption", "method": {"name": "r²SCAN+rVV10 by independent particles, moved to HSE06's gap, without excitons, local fields, phonons or spin–orbit coupling", "program": "dft", "known_error": "In our tests on 54 crystals with direct gaps over 1.2 eV, it missed the refractive index measured below the gap by 3% on average, while Abbe numbers were about a quarter too high, and absorption near the edge was often only half the measured."}, "notes": ["The onsets share the error of HSE06's gap. In our tests on 56 compounds of Tl, Pb or Bi, HSE06 without spin–orbit coupling missed the measured gap by 0.5 eV on average, and was usually too wide.", "If this is a halide perovskite, its gap with the coupling is far too narrow: in our tests by 0.5 eV with germanium, and in static cubic cells by 1.1 to 2.1 with tin and 1.5 with lead.", "The remaining notes are on the crystal's structure and ground state.", "Without spin–orbit coupling, the gap in r²SCAN+rVV10 of a compound of Pb, Bi or Po can be far wider than the real one, as it is in PbTe and Bi₂Te₃.", "With spin–orbit coupling a gap in r²SCAN+rVV10 is usually too narrow, so it needn't be nearer the real one than the gap without."], "caution": "Some of these results are doubtful; see the notes after them.", "values": {"refractive_index_at_long_wavelengths": 2.1, "electronic_permittivity": 4.41, "refractive_index_at_589_nm": 2.39, "abbe_number": null, "onset_of_direct_absorption_at_1_per_μm_eV": 1.97, "onset_above_band_gap_eV": 0.02, "onset_of_direct_absorption_at_10_per_μm_eV": 2.89, "direct_absorption_at_589_nm_per_μm": 2.9, "efficiency_of_an_ideal_solar_cell_0.5_μm_thick_by_direct_absorption_percent": 22.7}, "structure": {"cell": {"a": 10.855}, "sites": [["Cs", "8c", 0.25, 0.25, 0.25], ["Pb", "4a", 0, 0, 0], ["Ge", "4b", 0.5, 0.5, 0.5], ["Cl", "24e", 0.2594, 0, 0]], "relaxed_in": "r²SCAN+rVV10", "starting_structure": "a calculated one from the Alexandria database"}, "ground_state": {"method": "r²SCAN+rVV10", "program": "dft", "energy_above_hull_meV_per_atom": 23, "magnetic_order": "none"}, "notes_on_the_results": {"notes": ["Every transition is moved up by 0.38 eV, which makes the least direct gap 1.95 eV, as in HSE06. That is also its band gap.", "The transition across r²SCAN+rVV10's least direct gap, at Γ, is allowed: its Kane energy 2|p|²/m is 10.14 eV, as a mean over polarisations. That is summed over the 3 transitions within about 0.03 eV of the lowest.", "Up to 9 eV, the mean ε₂, smoothed by 0.1 eV, has peaks of 4.0 at 4.2 eV, 3.5 at 5.2 eV and 3.4 at 6.0 eV.", "Light of 589 nm lies above the direct gap, so the index there is the real part of a complex one, which we haven't tested and which can change fast with the wavelength. The index rises by 0.0696 from 656 to 486 nm, for an Abbe number of 19.9, which doesn't count, since the crystal absorbs at or near those wavelengths.", "Sunlight (AM1.5G) offers 15.7 mA/cm² above the band gap of 1.95 eV, of which a film 500 nm thick on a mirror, with no reflection at its front, absorbs 14.9. With only the radiative loss of a perfect absorber with that gap, a film's efficiency would be 22.7%.", "Spin–orbit coupling, which is left out, narrows the least direct gap by 0.81 eV, and may move the onsets by as much. The absorption at 589 nm could then be much stronger. A solar cell's efficiency could be far from this one."]}, "run_times": {"this_property": ["HSE06 single point (10 atoms, 3×3×3 k-mesh): 6 s on 16 vCPUs (Intel Xeon).", "r²SCAN+rVV10 single point with independent-particle optics (10 atoms, 4×4×4 k-mesh, 100 bands, k·p interpolation between the k-points): 29 s on 4 vCPUs (Intel Xeon).", "r²SCAN+rVV10 single point with independent-particle optics (10 atoms, 4×4×4 k-mesh, 1 k-point for the optics, 20 empty bands): 19 s on 4 vCPUs (Intel Xeon).", "Together these used 4.8 vCPU-minutes."]}}